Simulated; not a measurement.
{"formula": "MoFe14Ge", "space_group": "Cmmm", "property": "electric field gradients and quadrupole couplings", "method": {"name": "r²SCAN", "program": "dft", "known_error": "In our tests on 74 crystals, none a known magnet or with a U, 83 quadrupole couplings lay typically 10% from the measured ones, but small ones can be far off, and in four salts with nearly degenerate d orbitals Fe's Mössbauer splittings were mostly 1.6 to 3 times too large."}, "notes": ["The gradients are for atoms at rest. Vzz is the tensor's principal value of largest size. A coupling is the size of eQVzz/h, for the isotope's tabulated quadrupole moment Q (Stone, IAEA, INDC(NDS)-0833, 2021). A site's number counts its element's sites in the structure's order.", "The gradients are those of the magnetic state, whose order, uneven filling of the orbitals or slight distortion can give a site a gradient or an asymmetry that the structure's symmetry forbids. Where it makes a site's atoms differ, the largest is given. An NQR line leaves out the hyperfine field of that order, which would split it.", "The remaining notes are on the crystal's structure and ground state.", "r²SCAN puts the magnetic metals Cr, Fe and Co too low in energy beside many of their compounds, so one that has been made can seem unstable, most of all where that element is among its competing phases.", "r²SCAN can give a metal moments that are too large, or that the real one lacks, and can choose the wrong order."], "caution": "Some of these results are doubtful; see the notes after them.", "structure": {"cell": {"a": 5.796, "b": 8.159, "c": 8.155}, "sites": [["Mo", "2a", 0, 0, 0], ["Fe", "2c", 0.5, 0, 0.5], ["Fe", "2d", 0, 0, 0.5], ["Fe", "4e", 0.25, 0.25, 0], ["Fe", "4f", 0.25, 0.25, 0.5], ["Fe", "8n", 0, 0.2519, 0.2505], ["Fe", "8o", 0.2485, 0, 0.2576], ["Ge", "2b", 0.5, 0, 0]], "relaxed_in": "r²SCAN", "starting_structure": "a calculated one from the Alexandria database"}, "values": {"sites": {"Mo": {"Vzz_1e21_V_per_m2": 6.98, "asymmetry": 0.27, "isotope": "95Mo", "quadrupole_coupling_size_MHz": 3.71, "highest_NQR_line_MHz": 1.1}, "Fe1": {"Vzz_1e21_V_per_m2": null}, "Fe2": {"Vzz_1e21_V_per_m2": -0.71, "asymmetry": 0.67}, "Fe3": {"Vzz_1e21_V_per_m2": 5.09, "asymmetry": 0.71}, "Fe4": {"Vzz_1e21_V_per_m2": -0.35, "asymmetry": 0.43}, "Fe5": {"Vzz_1e21_V_per_m2": 2.97, "asymmetry": 0.19}, "Fe6": {"Vzz_1e21_V_per_m2": 2.72, "asymmetry": 0.51}, "Ge": {"Vzz_1e21_V_per_m2": -2.99, "asymmetry": 1.0, "isotope": "73Ge", "quadrupole_coupling_size_MHz": 14.2, "highest_NQR_line_MHz": 2.16}}}, "ground_state": {"method": "r²SCAN", "program": "dft", "energy_above_hull_meV_per_atom": 59, "magnetic_order": "ferrimagnetic"}, "notes_on_the_results": {"notes": ["In 10²¹ V/m², Vzz comes out as −0.35 (asymmetry 0.92) at Fe1. That isn't given as a value, since it changes much with the k-points.", "By Löwdin's projections, Ge's p orbital along the axis of Vzz holds 1.16 electrons, and the two across it 1.15 each on average. These counts move charge from anions to cations, so they compare only between sites with like neighbours, and to about 0.03 electron. In our tests an imbalance of under 0.2 electron followed the gradient poorly.", "At Mo, Fe2, Fe3, Fe4, Fe5 and Fe6, a coarser mesh of k-points may change the gradient by up to a quarter, or by 0.04 × 10²¹ V/m² where it is small.", "Where the asymmetry is near 1, Vzz's sign and axis say little."]}, "run_times": {"this_property": ["r²SCAN single point with electric field gradients, 2 runs (16 atoms, spin-polarised): 67 s (500 k-points) and 3.4 min (968 k-points) on 16 vCPUs (Intel Xeon).", "r²SCAN single point (16 atoms, 1,024 k-points, spin-polarised): 4.0 min on 16 vCPUs (Intel Xeon).", "Together these used 2.3 vCPU-hours."]}}